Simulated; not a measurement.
{"formula": "Rb2NiBr2Cl2", "space_group": "Cmmm", "property": "electric field gradients and quadrupole couplings", "method": {"name": "r²SCAN+U+rVV10 (U = 2.4 eV on Ni)", "program": "our DFT code", "known_error": "In our tests on 74 crystals, none a known magnet or with a U, 83 quadrupole couplings lay typically 10% from the measured ones, but small ones can be far off, and in four salts with nearly degenerate d orbitals Fe's Mössbauer splittings were mostly 1.6 to 3 times too large."}, "notes": ["The gradients are for atoms at rest. Vzz is the tensor's principal value of largest size. A coupling is the size of eQVzz/h, for the isotope's tabulated quadrupole moment Q (Stone, IAEA, INDC(NDS)-0833, 2021).", "The gradient at Ni is less sure than the known error says. In our repeats of gradients over 0.3 × 10²¹ V/m² that passed our other checks, our DFT code's and VASP's sizes differed by over a quarter at 17 of 48 sites of Ni and 12 of 44 of Ir, against 4% of all others.", "The gradients are those of the magnetic state, whose order, uneven filling of the orbitals or slight distortion can give a site a gradient or an asymmetry that the structure's symmetry forbids. Where it makes a site's atoms differ, the largest is given. An NQR line leaves out the hyperfine field of that order, which would split it.", "The remaining notes are on the crystal's structure and ground state.", "In our tests on five chlorides and bromides, the gap in r²SCAN with a U was up to 1.5 eV too narrow.", "r²SCAN+U+rVV10 can choose the wrong magnetic order, or give one to a crystal that really has none."], "caution": "The crystal's structure or ground state is in some doubt; see the notes after the results.", "structure": {"cell": {"a": 9.976, "b": 11.123, "c": 4.267}, "sites": [["Rb", "4e", 0.25, 0.25, 0], ["Ni", "2c", 0.5, 0, 0.5], ["Br", "4h", 0.2541, 0, 0.5], ["Cl", "4j", 0, 0.2919, 0.5]], "relaxed_in": "r²SCAN+U+rVV10 (U = 2.4 eV on Ni)", "starting_structure": "a calculated one, made by putting other elements into a structure from the Materials Project or the Crystallography Open Database and relaxing it with the learned potential PET-OMat"}, "values": {"sites": {"Rb": {"Vzz_1e21_V_per_m2": 1.5, "asymmetry": 0.19, "isotope": "87Rb", "quadrupole_coupling_size_MHz": 4.85, "highest_NQR_line_MHz": 2.44}, "Ni": {"Vzz_1e21_V_per_m2": -16.3, "asymmetry": 0.15, "isotope": "61Ni", "quadrupole_coupling_size_MHz": 63.8, "highest_NQR_line_MHz": 32.0}, "Br": {"Vzz_1e21_V_per_m2": 19.8, "asymmetry": 0.68, "isotope": "79Br", "quadrupole_coupling_size_MHz": 148, "highest_NQR_line_MHz": 79.5}, "Cl": {"Vzz_1e21_V_per_m2": 10.0, "asymmetry": 0.45, "Vzz_axis": "along b (towards a neighbouring Ni)", "isotope": "35Cl", "quadrupole_coupling_size_MHz": 19.8, "highest_NQR_line_MHz": 10.2}}}, "ground_state": {"method": "r²SCAN+U+rVV10", "program": "our DFT code", "energy_above_hull_meV_per_atom": 147, "magnetic_order": "antiferromagnetic"}, "notes_on_the_results": {"notes": ["By Löwdin's projections, Cl's p orbital along the axis of Vzz holds 1.79 electrons, and the two across it 1.95 each on average. These counts move charge from anions to cations, so they compare only between sites with like neighbours, and to about 0.03 electron. In our tests an imbalance of under 0.2 electron followed the gradient poorly.", "The remaining notes are on the crystal's structure and ground state.", "The electrons with a U may settle in several states, and this is the lowest that a search found in this cell."]}, "run_times": {"this_property": ["Our DFT code, r²SCAN+U+rVV10 single point with electric field gradients (14 atoms, 96 k-points, spin-polarised): 36 s on 16 vCPUs (Intel Xeon).", "Our DFT code, r²SCAN+U+rVV10 single point (14 atoms, 96 k-points, spin-polarised): 38 s on 16 vCPUs (Intel Xeon).", "Together these used 20 vCPU-minutes."]}}